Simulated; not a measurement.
{"formula": "Mg5Rh2", "space_group": "Ibam", "property": "relaxed structure and formation energy", "method": {"name": "r²SCAN", "program": "dft", "known_error": "On alloys and other crystals with few anions or none in our tests, it missed measured formation enthalpies by 0.05 eV per atom and volumes by 1.5% on average. Its competing phases and elements may have used any of our builds. Put on one zero, their energies agreed within 0.13 meV per atom in nine of ten, but about one magnetic run in fifty ended in another state."}, "notes": ["A learned potential took the relaxation's first steps, and DFT finished it. No distortion of lower symmetry was looked for, except any that an order of spins or orbitals brings, so the crystal may be unstable against one.", "The hull is built from a list of measured and predicted phases of these elements, in the same method. Most of those were relaxed by a learned potential and then loosely by DFT, which in a few left the potential's cell as it was.", "In our tests the cohesive energies of 22 transition metals missed by 0.4 eV per atom on average, and a compound carries its elements' errors in proportion.", "The states at the Fermi level are averaged over about 0.1 eV.", "A label such as Mg1 counts that element's sites, in the structure's order.", "The formation energy is relative to hcp Mg and fcc Rh."], "structure": {"cell": {"a": 6.698, "b": 12.934, "c": 5.722}, "sites": [["Mg", "4a", 0, 0, 0.25], ["Mg", "8g", 0, 0.232, 0.25], ["Mg", "8j", 0.1541, 0.4177, 0], ["Rh", "8j", 0.2352, 0.6243, 0]], "relaxed_in": "r²SCAN", "before_relaxation": {"source": "a calculated one from the Alexandria database", "space_group": "Ibam", "cell": {"a": 6.726, "b": 13.088, "c": 5.747}, "sites": [["Mg", "4a", 0, 0, 0.25], ["Mg", "8g", 0, 0.2326, 0.25], ["Mg", "8j", 0.1537, 0.4179, 0], ["Rh", "8j", 0.2355, 0.6234, 0]]}}, "values": {"formation_energy_eV_per_atom": -0.331, "energy_above_hull_meV_per_atom": 49, "cohesive_energy_eV_per_atom": 3.11, "band_gap_eV": 0.0, "states_at_fermi_level_per_eV_per_atom": 0.37, "unenhanced_sommerfeld_coefficient_mJ_per_K2_per_mol_of_atoms": 0.88, "density_g_per_cm3": 4.39, "volume_Å3_per_atom": 17.7, "magnetic_order": "none", "dimensions_of_bonding": 3, "is_polar": false, "nearest_neighbours_Å": {"Mg–Rh": 2.66}, "neighbours": {"Mg1": "4 Rh at 2.79 Å and 8 Mg (2 at 2.86, 4 at 2.92 and 2 at 3.00 Å) [distorted cuboctahedron]", "Mg2": "4 Rh (2 at 2.67 and 2 at 2.83 Å) and 9 Mg at 2.86 to 3.38 Å", "Mg3": "4 Rh (1 at 2.66, 1 at 2.73 and 2 at 2.96 Å) and 7 Mg (5 at 2.92 to 2.98 and 2 at 3.34 Å)", "Rh": "10 Mg at 2.66 to 2.96 Å"}, "lowest_mixture_of_other_formulas": [{"formula": "Mg2Rh", "space_group": "I4/mmm", "share_of_atoms": 0.757, "formation_energy_eV_per_atom": -0.429, "structure_is_from": "the Materials Project"}, {"formula": "Mg44Rh7", "space_group": "F-43m", "share_of_atoms": 0.243, "formation_energy_eV_per_atom": -0.228, "structure_is_from": "the Materials Project"}], "energy_above_that_mixture_meV_per_atom": 49}, "measured": ["Measured on Mg5Rh2 (P63/mmc): volume 18.09 Å³/atom (diffraction)."], "notes_on_the_results": {"notes": ["Another structure of this formula, a measured one (COD 1523603) in space group P6_3/mmc, lies 39 meV per atom below the crystal. That structure has a formation energy of −0.370 eV per atom and 18.1 Å³ per atom, and is listed with 28 atoms in its primitive cell. On its own mesh of k-points, that structure's gap is zero in r²SCAN.", "No lower state came from starting with parallel or opposed spins."]}, "run_times": {"relaxation_and_ground_state": ["The learned potential PET-MAD, first guess at the structure, which DFT may not use (14 atoms): 8 s on 4 vCPUs (AMD EPYC).", "r²SCAN single point, 6 runs (14 atoms): from 12 s (128 k-points, light settings) to 52 s (128 k-points, spin-polarised, light settings) on 4 vCPUs (Intel Xeon), summing to 2.6 min.", "r²SCAN single point, 4 runs: from 9 s (14 atoms, 360 k-points) to 53 s (28 atoms, 64 k-points, spin-polarised, light settings) on 16 vCPUs (Intel Xeon), summing to 95 s.", "r²SCAN relaxation (14 atoms, 147 k-points, 4 steps): 6 s on 16 vCPUs (AMD EPYC).", "r²SCAN single point with band energies (14 atoms, 200 k-points, bands at 169 k-points): 9 s on 16 vCPUs (AMD EPYC).", "Together these used 40 vCPU-minutes."]}}